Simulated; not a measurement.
{"formula": "SrCd2P2", "space_group": "P-3m1", "property": "effective masses", "method": {"name": "r²SCAN without spin–orbit coupling or phonons, as the bare bands' conductivity masses, averaged over each edge's carriers at 300 K", "program": "The DFT code and BoltzTraP2 26.3.1", "known_error": "In our tests against HSE06 with spin–orbit coupling, r²SCAN's mean masses were 8% off for the electrons of 12 semiconductors and 13% off for the holes of nine, which were mostly too light."}, "notes": ["A carrier's mass is the harmonic mean over directions.", "The distance to the next band is the least at one k-point, among the states within 0.1 eV of the edge.", "Spin–orbit coupling splits a degenerate valence top, and can make the holes' density-of-states mass lighter.", "The remaining notes are on the crystal's structure and ground state.", "The gap in r²SCAN is typically 20 to 30% too narrow, by our tests."], "structure": {"cell": {"a": 4.355, "c": 7.301}, "sites": [["Sr", "1a", 0, 0, 0], ["Cd", "2d", "1/3", "2/3", 0.3652], ["P", "2d", "1/3", "2/3", 0.7457]], "relaxed_in": "r²SCAN", "starting_structure": "a calculated one from the Materials Project"}, "values": {"electron_mass_mₑ": 0.18, "electron_masses_by_direction_mₑ": {"in the ab plane": 0.13, "along c": 0.48}, "electron_density_of_states_mass_mₑ": 0.19, "effective_density_of_conduction_states_at_300_K_per_cm3": 2.1e+18, "conduction_bottom_at": "Γ", "distance_to_the_next_conduction_band_eV": 0.07, "hole_mass_mₑ": 0.43, "hole_masses_by_direction_mₑ": {"in the ab plane": 0.36, "along c": 0.71}, "hole_density_of_states_mass_mₑ": 0.81, "effective_density_of_valence_states_at_300_K_per_cm3": 1.8e+19, "valence_top_at": "Γ", "distance_to_the_next_valence_band_eV": 0.0}, "ground_state": {"method": "r²SCAN", "program": "dft", "energy_above_hull_meV_per_atom": 0, "magnetic_order": "none"}, "notes_on_the_results": {"notes": ["Two bands meet at the valence top."]}, "run_times": {"this_property": ["r²SCAN single point with band energies, 7 runs (5 atoms, 108 k-points): from 6 s (bands at 1 k-point) to 12 s (bands at 320 k-points) on 4 vCPUs (AMD EPYC), summing to 56 s.", "BoltzTraP2, band interpolation and Boltzmann transport (5 atoms, 5 bands, 715 irreducible k-points): 45 s on 4 vCPUs (Intel Xeon).", "Together these used 6.7 vCPU-minutes."]}}